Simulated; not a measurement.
{"formula": "CaLa3As4", "space_group": "Pm-3m", "property": "optical response and colour of a metal", "method": {"name": "r²SCAN+rVV10", "program": "dft", "known_error": "In our tests on 21 metals, its reflectance near 633 nm missed the measured one by 4 percentage points in the median, but by 19 to 28 in copper, TiN and AuAl₂, and in an earlier test by 38 in VN."}, "notes": ["The spectrum is that of independent particles, without local fields or spin–orbit coupling. The free electrons' damping isn't calculated, but taken as 0.1 eV. The transitions between bands are smeared by 0.1 eV, and their lifetimes, which would smooth peaks and dips, are left out.", "A reflectance is a flat surface's at normal incidence, and the colour is that of its mirror reflection in daylight. They and ε are means over polarisations. The film is free-standing and has that mean ε, and the sunlight is AM1.5G. The sphere is far smaller than the wavelength, and a value for a range is a mean over photon energy. The dip is the lowest clear local minimum from 390 to 750 nm, and its place is only rough.", "r²SCAN+rVV10 misplaces the f levels of La, so the transitions from or to them are unreliable.", "The lowest plasmon is taken as the first energy at which ε₁ rises through zero with an ε₂ under 2, or under 5 if that zero is sharp. The strongest peak of energy loss can lie far higher. Over 8 eV ε₁ often grazes zero, so the plasmon can be many eV wide, and another zero could have counted. Its energy hasn't been tested against measurement."], "values": {"unscreened_plasma_energy_of_free_electrons_eV": 2.85, "lowest_plasmon_eV": 10.36, "interband_onset_eV": null, "reflectance_percent": {"450 nm": 27, "550 nm": 26, "633 nm": 25, "650 nm": 26}, "permittivity_at_633_nm": {"ε1": 4.7, "ε2": 5.4}, "dip_in_reflectance": {"wavelength_nm": 620, "reflectance_percent": 25}, "interband_ε2": {"0.5 eV": 16, "0.75 eV": 7.1, "1 eV": 6.4, "1.25 eV": 7.2, "1.5 eV": 7.0, "2 eV": 5.2, "3 eV": 5.7, "5 eV": 8.2}, "colour_CIELAB": {"L*": 58, "a*": 0, "b*": -2, "C*": 2}, "sunlight_absorbed_by_an_opaque_piece_percent": 67, "daylight_through_a_10_nm_film_percent": 57, "absorption_of_a_small_sphere_in_water_um2_per_um3": {"400 to 700 nm": 12, "700 to 1350 nm": 11}, "mean_interband_ε2_from_800_to_2500_nm": 7.9}, "structure": {"cell": {"a": 6.135}, "sites": [["Ca", "1a", 0, 0, 0], ["La", "3c", 0, 0.5, 0.5], ["As", "1b", 0.5, 0.5, 0.5], ["As", "3d", 0.5, 0, 0]], "relaxed_in": "r²SCAN+rVV10", "starting_structure": "a calculated one from the Alexandria database"}, "ground_state": {"method": "r²SCAN+rVV10", "program": "dft", "energy_above_hull_meV_per_atom": 88, "magnetic_order": "none"}, "notes_on_the_results": {"notes": ["The mean ε₁ first rises through zero at 0.97 eV, but with an ε₂ of 7.2 that is too damped to count as a plasmon. The lowest zero that is sharp, or has little loss, is the plasmon at 10.36 eV.", "Up to 8 eV, the mean ε₂ of the transitions between bands has local peaks of 9.6 at 3.6 eV and 8.2 at 6.0 eV. It is already over 1 at 0.3 eV, the lowest energy that is looked at, so no onset is given. A clear window, in which it stays under 1 just above the plasmon, is looked for only where the plasmon lies under 5 eV.", "Between 0.5 and 5 eV, a small sphere of it in water absorbs with its most prominent peak at 0.88 eV, where its cross-section for each volume is 13 μm² per μm³ and ε is −2.5 + 7.2i. By 5 eV that cross-section has risen further, to 44. The sphere's plasmon needs ε₁ near −3.5 and a small ε₂."]}, "run_times": {"this_property": ["r²SCAN+rVV10 single point with independent-particle optics (8 atoms, 256 k-points, 156 bands, k·p interpolation between the k-points): 56 s on 4 vCPUs (AMD EPYC)."]}}